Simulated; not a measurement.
{"what": "Modifying a surface, as before an etch: Cl replaced by F, on Si(100)-(2×1), with one Cl on each dimer atom", "coverage": "1 exchange in the cell, which is 0.8 per nm², or 1/8 for each (1×1) cell of the unreconstructed face", "series": "The coverage changes, through 1, 2, 4, 6 and 8 in the cell.", "method": "Plane-wave PAW DFT in our DFT code, with a smooth cutoff centred on 570 eV, a Γ-centred 3×3 mesh, a dipole correction, and Gaussian smearing of 0.02 eV, extrapolated to zero. Slabs and gases were relaxed in r²SCAN+rVV10. RPBE, rev-vdW-DF2 and HSE06 are single points on the r²SCAN+rVV10 structures and lattice, and of those only rev-vdW-DF2 has dispersion. The cell keeps the untreated lattice, so a modified layer can be strained. Energies have no zero-point, thermal or spin–orbit terms, and none is a barrier. Each slab's energy had a search for lower electronic states, spin-polarised ones included (a lighter one in HSE06). Each gas is the lowest of a few shapes, in each functional's own lowest spin, which needn't be the measured ground state.", "starting_surface": "Cl₈H₁₆Si₅₆, over 118.2 Å². The slab was cut from the bulk crystal, with 7 atomic layers and an H-capped back. The lowest 2 layers and their H are held.", "search": "Basin hopping with short anneals, on the learned potentials PET-MAD-XS and PET-MAD-S (1.6), which have no spin, tried 4,230 structures, with the added atoms on the surface, in its bonds and beneath it. The lowest structures on like materials were also tried here, first on a learned potential. The surface's own atoms could move, but none was added or lost beyond the exchange, which fixes only the net composition. A structure didn't count if a molecule had come off, if two like added atoms had bonded, if one lay among the held atoms, or if it stood over 6 Å above the starting top. DFT calculated 2 of them and relaxed 1, with PET-MAD-S choosing the optimiser's steps. The lowest in this cell needn't be the real surface's form, nor one that it can reach.", "known_errors": "This kind's check against measurements passed for structures, and missed for energies and levels. In r²SCAN+rVV10, 25 bond lengths of adatoms on metals, Si and Ge were off by a mean 1.3% (0.03 Å), and the commonest site was right in all 30 layers, though for I on Ni(100) the lowest structure was a rebuilt one, and not the measured overlayer. It overbound H, O, Cl and I on metals by a mean 12% of the bond to the free atom (0.41 eV in 14 cases, against a mark of 8%), and by 28% in the four with a halogen. On those 14, rev-vdW-DF2 erred by 12% and RPBE by 5%. They take the lowest calculated coverage, which can be below the measured one. In r²SCAN+rVV10, eight changes of a work function, ionisation energy or electron affinity were off by a mean 38% (0.51 eV, against a mark of 25%), and 11 of 12 measured signs were right. The largest error was 87% (2.6 eV), for O on diamond, where the search found a rebuilt layer that the real surface needn't have. No binding energy was checked on a semiconductor. Against nine measured enthalpies of reactions among main-group gases, the bare electronic energies were off by a mean 2% (0.16 eV) in r²SCAN+rVV10, 8% in RPBE, 5% in rev-vdW-DF2 and 2% in HSE06. Against four of tungsten's fluorides, which also lack spin–orbit coupling, r²SCAN+rVV10 overbound by a mean 7% (0.9 eV). Removal energies haven't been checked against measurements, and aren't etch rates. They can jump by several eV between coverages, with how well the hole heals. Of about 1,600 whose remaining atoms another calculation also reached, a fifth were over 10% lower with the rest in its lowest known form. RPBE's removal energies can be far below the others'. In one test each on Si, TiN and HfO₂, relaxing the slabs in RPBE at its own volume raised them by 1, 5 and 19% (up to 0.65 eV), which closed under a fifth of that difference. A second search, twice as hard and from another seed, ended over 0.05 eV a cell above or below the first in 3 of 78 plain overlayers, and in 33 of 76 rebuilt layers. Those 33 differed by a median 3% of the mean reaction energy (0.04 eV), and four by over 10%. On the same structures and one k-point, VASP differed from our DFT code by a mean 0.7% in both 173 reaction energies (0.01 eV) and 100 removal energies (0.03 eV).", "lowest_structure_in_r²SCAN+rVV10": "The added atoms lie on the surface, and break none of its back bonds.", "reaction_energies_eV (negative is downhill)": [{"reaction": "Cl(surface) + HF(g) → F(surface) + HCl(g)", "mean_from_the_starting_surface": {"r²SCAN+rVV10": -0.18, "RPBE": -0.28, "rev-vdW-DF2": -0.13, "HSE06": -0.21}, "methods_on_its_sign": "they agree"}, {"reaction": "Cl(surface) + 1/2 F₂(g) → F(surface) + 1/2 Cl₂(g)", "mean_from_the_starting_surface": {"r²SCAN+rVV10": -2.03, "RPBE": -2.07, "rev-vdW-DF2": -1.98, "HSE06": -2.14}, "methods_on_its_sign": "they agree"}], "taking_off_an_atom": {"about": "The energy to take one atom of the surface into the gas, alone or with ligands from within 5 Å. PET-MAD-S ranked up to 12 unlike atoms that have enough within that reach, mostly with only their own and the nearest others, and DFT relaxed what the easiest of those left behind. That had no further search, so each value is an upper bound on its reaction's energy in this cell. A lone atom was taken from a modified site. Bonds and moves are net changes, since a like atom can drop into the hole. Only these products were tried.", "from_this_surface": [{"leaves_as": "SiF(g)", "its_unpaired_electrons_in_r²SCAN+rVV10": 1, "energy_eV": {"r²SCAN+rVV10": 6.18, "RPBE": 5.15, "rev-vdW-DF2": 5.64, "HSE06": 6.02}, "methods_on_the_sign": "they agree", "bonds_cut": {"Si–Si": 3}, "its_ligands": "It had 1 of its 1 ligand already.", "atoms_tried": 4, "largest_move_of_the_rest_Å": 0.57, "with_the_rest_in_its_lowest_known_form": {"about": "Another calculation reached a lower structure of the remaining atoms, from another starting surface on the same held atoms. Getting there from this one may take several hops, which weren't calculated.", "energy_eV": {"r²SCAN+rVV10": 6.07, "RPBE": 5.33, "rev-vdW-DF2": 5.58, "HSE06": 6.05}}}], "from_the_starting_surface": [{"leaves_as": "SiCl(g)", "its_unpaired_electrons_in_r²SCAN+rVV10": 1, "energy_eV": {"r²SCAN+rVV10": 6.22, "RPBE": 5.05, "rev-vdW-DF2": 5.74, "HSE06": 6.0}, "methods_on_the_sign": "they agree", "bonds_cut": {"Si–Si": 3}, "its_ligands": "It had 1 of its 1 ligand already.", "atoms_tried": 2, "largest_move_of_the_rest_Å": 0.6, "with_the_rest_in_its_lowest_known_form": {"about": "Another calculation reached a lower structure of the remaining atoms, from another starting surface on the same held atoms. Getting there from this one may take several hops, which weren't calculated.", "energy_eV": {"r²SCAN+rVV10": 6.12, "RPBE": 5.23, "rev-vdW-DF2": 5.67, "HSE06": 6.02}}}]}, "the_modified_layer": {"about": "All in r²SCAN+rVV10, as means over each group. For the surface's own atoms, two numbers are the values before and after the modification. Bonds are judged by distance. A back bond joins two of the starting surface's atoms, other than H and terminal groups, and counts as broken once it's 25% longer or another atom has gone into it. ICOHP (more negative for a stronger covalent bond, and not a bond energy) and the bond order ICOBI come from our DFT code's own, still provisional projection, and compare only between bonds of the same elements. Bader's charges are left out where their basins are in doubt. Löwdin's depend on the projection, and show only trends.", "added_atoms": [{"atoms": "1 F, bonded to 1 Si", "height_over_those_Å": 1.5, "Bader_charge_e": -0.87, "Löwdin_charge_e": -0.46, "F–Si": {"length_Å": 1.602, "ICOHP_eV": -8.15, "ICOBI": 0.67}}], "lowest_and_highest_added_atom_over_the_starting_top_Å": [-0.43, -0.43], "mean_distance_to_the_nearest_like_added_atom_Å": {"F": 10.87}, "the_surface's_atoms": [{"atoms": "1 Si, bonded to 1 F of the added atoms", "rise_Å": 0.0, "Bader_charge_e": [0.74, 0.9], "change_of_Löwdin_charge_e": 0.34, "back_bonds_an_atom": {"before": 3.0, "kept": 3.0}, "kept_back_bonds": {"to": "Si", "length_Å": [2.377, 2.377], "ICOHP_eV": [-5.29, -5.44], "ICOBI": [0.875, 0.876]}}], "broken_back_bonds_in_the_cell": 0}, "levels_eV": {"about": "The edges are the highest filled and lowest empty levels on the mesh, from the vacuum over the top face. The whole slab's are often states of its untreated back, so the upper half's take only levels with a third or more of their weight above about the starting slab's middle, and can jump by 1 eV or more as a level crosses that share. They are a thin slab's, which may be surface states, and aren't the bulk's ionisation energy or electron affinity.", "edges": {"r²SCAN+rVV10": {"before": {"whole_slab": [-6.19, -4.91], "upper_half": [-6.19, -4.91]}, "after": {"whole_slab": [-6.24, -4.96], "upper_half": [-6.24, -4.96]}}, "HSE06": {"before": {"whole_slab": [-6.52, -4.8], "upper_half": [-6.52, -4.8]}, "after": {"whole_slab": [-6.58, -4.86], "upper_half": [-6.58, -4.86]}}}, "rise_of_the_vacuum_level_over_the_held_atoms'_potential": {"r²SCAN+rVV10": 0.05, "RPBE": 0.05, "rev-vdW-DF2": 0.05, "HSE06": 0.06}}, "other_structures": {"others_that_r²SCAN+rVV10_relaxed_to_within_0.01_to_0.2_eV_a_cell": 0}, "structure": {"about": "Relaxed in r²SCAN+rVV10, in Cartesian Å, and without its 56 deepest atoms.", "cell": [[10.872, 0.0, 0.0], [0.0, 10.872, 0.0], [0.0, 0.0, 30.0]], "added": ["F 5.55 8.04 12.44"], "others": ["Cl 0.02 2.70 12.88", "Cl 8.14 5.45 12.88", "Cl 8.13 10.83 12.87", "Cl 2.76 5.46 12.87", "Cl 10.87 8.16 12.87", "Cl 5.43 2.72 12.87", "Cl 2.75 10.84 12.85", "Si 0.51 2.21 10.95", "Si 7.65 5.94 10.94", "Si 3.23 4.93 10.94", "Si 8.66 10.36 10.94", "Si 5.94 7.65 10.94", "Si 4.94 3.22 10.94", "Si 10.37 8.65 10.94", "Si 2.22 0.49 10.93", "Si 9.58 1.29 9.73", "Si 1.43 4.01 9.73", "Si 6.73 4.14 9.73", "Si 9.45 6.86 9.73", "Si 6.86 9.45 9.72", "Si 4.14 6.73 9.72", "Si 4.01 1.42 9.72", "Si 1.29 9.58 9.72"]}, "beyond_DFT": {"method": "The RPA is exact exchange and the random-phase approximation's correlation on PBEsol's orbitals, in our DFT code, as single points without spin on the r²SCAN+rVV10 structures, and rSE adds renormalised single excitations. The slabs have one shifted k-point, or 2×2 where that needed a large correction, and 10 Å or more of vacuum, and the response a cutoff of 200 eV, with our DFT code's own corrections for the mesh and that cutoff. A 2×2 mesh moved three such energies by at most 2%, and six with large corrections by 1 to 22% (about 0.02 eV at most). 400 eV moved three on Si(100) by about 1%. These values haven't been checked against measurements.", "k_mesh": "1×1", "reaction": "Cl(surface) + HF(g) → F(surface) + HCl(g)", "mean_from_the_starting_surface_eV": {"RPA": -0.14, "RPA+rSE": -0.24}}, "run_times": ["r²SCAN+rVV10 relaxation of the starting surface in our DFT code, with other functionals' single points (80 atoms): 514 s on 16 vCPUs (AMD EPYC).", "r²SCAN+rVV10 relaxations of a gas in our DFT code, with other functionals' single points, 6 runs (2 atoms): 93 to 1,851 s each on 8 vCPUs (AMD EPYC).", "relaxations with the treatment undone, on the learned potential PET-MAD-S (1.6): 135 s on 16 vCPUs (Intel Xeon).", "r²SCAN+rVV10 relaxations of the surfaces that products leave behind, in our DFT code, with other functionals' single points, 4 runs (78 atoms): 1,845 to 2,323 s each on 16 vCPUs (AMD EPYC, Intel Xeon).", "HSE06 single points in our DFT code, from r²SCAN+rVV10's states, 2 runs (80 atoms): 50 to 56 s each on one H200.", "basin hopping on the learned potentials PET-MAD-XS and PET-MAD-S (1.6), 2 runs (80 atoms): 904 to 1,130 s each on 16 vCPUs (AMD EPYC).", "r²SCAN+rVV10 relaxations of a coverage's candidates in our DFT code, with other functionals' single points (80 atoms): 551 s on 16 vCPUs (AMD EPYC).", "relaxations with a learned potential, and not DFT (80 atoms): 1 s on one shared H100.", "the RPA on PBEsol's orbitals, in our DFT code, 3 runs (2 to 80 atoms): 10 to 39 s each on one H200.", "the RPA on PBEsol's orbitals, in our DFT code (2 atoms): 12 s on one H100."]}